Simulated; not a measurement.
{"film": "amorphous In–Mg oxide (In:Mg = 5:1)", "defect": "one added H", "series": "Added H atoms in amorphous In–Mg oxide (In:Mg = 5:1), from site to site", "method": "Plane-wave PAW DFT in our DFT code, at the one k-point (¼, ¼, ¼) and at the film's own fixed lattice. r²SCAN found the structures, with the middle of a smooth cutoff at 330 eV in the searches and then at 540 eV. HSE06, DD-PBE0 and HISS are single points at those structures, at 510 eV. DD-PBE0 has 1/ε∞ = 0.254 of exact exchange, by the film's calculated ε∞, and HISS is a double range-separated hybrid. An even number of electrons was relaxed without spin, and then tested for a lower magnetic state in r²SCAN, but in the hybrids only at saddles with a narrow gap. \"HSE06, relaxed\" is no single point, but has each structure converged again in HSE06. At each charge DFT relaxed starting structures about the site, and for a full shell that stayed there a learned potential proposed more. The lowest form at the site was taken, which needn't be the lowest in the cell. Where hops were searched, it then settled, step by step, into any lower minimum that it reaches with its electrons kept, either over less than 0.2 eV or, if that minimum is no hop away, by a way no higher than its lowest hop. Values are for the settled form unless they say otherwise. H was searched throughout one sphere, of radius 3.5 Å about an O, so its forms lie at different places. At +1 it's a hydroxyl. At −1 it was searched as H⁻ on metal, and separately as a hydroxyl beside two electrons that metals trap within 4.2 Å of the H, and a level takes the lower of those in each method unless it says otherwise. That second search mostly began by drawing two metals together as the O between them made way, or by making room for a lone pair on any Sn, Sb or Ge. It had no learned potential, hops or settling, so how fast its form arises is unknown, and charge 0 wasn't started from it. A formation energy has the Fermi level at the conduction edge, counts O from ½O₂ and H from ½H₂ at rest, and has Kumagai and Oba's correction for a charge's images. A level (q/q′) is the Fermi level at which those charges tie. Levels are counted from the same method's conduction edge in the perfect cell, with its atoms at rest, so a negative one is in the gap and a positive one in the band. That edge is at Γ, from a 2×2×2 mesh. Electrons that spread over more than a quarter of the atoms are the band's, and give no value. Atoms' shares and charges, lengths and harmonic wavenumbers are r²SCAN's. A free energy adds the ideal gas and three modes for each atom that comes or goes, and no other change in the film's vibrations or edges. To see whether the glass itself had relaxed, each full shell's form was undone, with any missing O put back in the best of up to 25 holes. A form one hop away wasn't, and may include such a gain. It's the end of one of the lowest few hops, and others may end lower. A metal counts as bonded to O and to H within 2.65 and 2.45 Å for In and 2.65 and 2.45 Å for Mg. A bond to O is broken or made if it passes that by 0.15 Å on both sides. Coordinates are in Å from the O, the vacant site, the H or the middle of two H.", "film's_making": "The film is modelled by 6 cubic and periodic cells of 145 atoms, with no surface and no hydrogen of their own. They're fully oxidised (In at +3, Mg at +2), so no cation dopes them, and they have no carriers. A learned potential cooled each from a melt, at 30 K/ps from 1,900 to 700 K, at no pressure. Its cations began mixed at random, and cells so small can't show whether they would separate. 2 more of this film's cells were dropped for beginning to crystallise. r²SCAN relaxed the cells to zero pressure, though a cube keeps a shear stress, mostly of 1 to 2 GPa, and aged them: it put a vacancy (neutral, and +2) or a proton at each O, or a hydride beside each metal atom, relaxed, undid that and relaxed again, and kept forms that were over 0.04 eV lower with no O–O or metal–metal bond. A wider search can still find lower ones. A sputtered or ALD film isn't made so, and its structure may differ.", "known_errors": "A random sample of defects was repeated, across some tens of amorphous oxides of In or Sn with various other cations. At the same structures, 34 r²SCAN levels differed in VASP by 0.03 eV, and 70 formation energies by 0.05 (root mean squares; 2 and 4% of the gap). From each method's conduction edge, 136 levels lay on average 0.53 eV higher in r²SCAN than in the RPA with G₀W₀'s edge, and 0.38 higher in HSE06 (20 and 14% of G₀W₀'s gap). DD-PBE0's and HISS's differed from the RPA's by 2 and 4% of it (root mean squares), though their gaps are 19 and 23% wider. None of those was a one-electron level, or that of a hydroxyl's own search. At 16 sites in ten oxides with other cations than In, Ga and Zn, about 50% more starts were added to r²SCAN's search for a hydroxyl at −1. Fourteen kept their energy within 0.05 eV. One came out 0.09 eV higher, and one 0.74 lower, which lowers its level by about a third of r²SCAN's gap. The following tests are of the same methods in amorphous In–Ga–Zn oxides. At 34 sites r²SCAN's search was repeated with twice the effort and another seed. Of their 60 forms, 49 kept their energy within 0.05 eV. Seven came out lower, by up to 0.4 eV (about 30% of r²SCAN's gap), and four higher, by up to 0.75. Forms in five compositions were relaxed again in cells eight times as large, in r²SCAN at the lower cutoff and with no new search. Some bare vacancies then gave their electrons to the band, and fell by 0.4 to 1.5 eV (30% of r²SCAN's gap or more), so the small cell can hold forms that a film wouldn't. They were all three neutral ones whose filled level lay within 0.3 eV of the conduction edge, three of 13 from there to 0.7, and seven of nine at +1 within 0.6, but none of 13 deeper forms. With electrons kept at the defect, 39 levels moved by 0.05 eV (root mean square; 4% of that gap), and 81 formation energies by 0.06, but 20 others, in which more than five atoms move over 0.5 Å, by 0.18 (15%). Those tests were made before the hydroxyl was searched at −1. With about twice the starts its energy stayed within 0.05 eV at 17 of 24 sites, fell at six, by up to 0.3 eV (about 25% of r²SCAN's gap), and rose at one, by 0.4. A site then also starts from the whole cell's other minima, which lowered about one in eight, by a median of 0.3 eV and up to 1.2. Others may be missed by as much. In cells eight times as large, 20 forms with two electrons trapped beside one H were relaxed again too. Five of the nine whose filled level lay over r²SCAN's conduction edge or within 0.3 eV of it gave them to the band, but none of 11 deeper ones. With their electrons kept, their levels moved by 0.05 eV (root mean square; 3% of r²SCAN's gap). With the hydroxyl, 13 r²SCAN levels differed in VASP by 0.02 eV (2% of the gap), and 11 lay on average 0.57 eV over the RPA's, HSE06's 0.36 over, DD-PBE0's 0.04 under and HISS's 0.06 over (19, 12, 1 and 2% of G₀W₀'s gap). The correction for images puts its whole charge at the H, which by a model of two point charges lowers its level by about 0.02 eV.", "lab_check": "Nothing that this method gives for defects in this film has been checked against measurements. Against six measured amorphous oxides with Sn or Mg, HSE06's gaps were on average 31% too narrow, and HISS's and DD-PBE0's 12 and 15% off (root mean squares). What follows is of the same method in oxides of In, Ga and Zn alone. We found no measured thermodynamic level or formation energy of this defect in an amorphous film, so those and their trends with composition are unchecked. r²SCAN and HSE06 make H a shallow donor in crystalline ZnO, In₂O₃ and β-Ga₂O₃, as H or muonium is observed to be, while DD-PBE0 and HISS put its (+1/−1) level 0.3 eV under β-Ga₂O₃'s conduction edge. In dense amorphous InGaZnO₄ each method makes the lowest H⁺ stabler than the lowest H⁻ up to the conduction edge, in all eight cells, and in HSE06 no neutral atom was stable at any of 58 sites, as measured carriers and muons imply. A hydroxyl beside two trapped electrons, which was searched after that check, is stabler than the cell's lowest H⁺ at the edge in one of them in DD-PBE0 and HISS, and in none in r²SCAN or HSE06. With no bar set, H⁻'s filled level there (at the 50 or so sites where it stood out from the valence band) was on average 27% shallower in HSE06 than a measured state that grows with H but may be OH's, and 3 to 6% deeper in HISS and DD-PBE0. Five of hydrogen's harmonic wavenumbers in crystalline ZnO and In₂O₃ were 5.3% from measured ones in r²SCAN (root mean square, with the stretches' anharmonicity taken out), which just misses our bar of 5%. HSE06's gap of amorphous InGaZnO₄ is 21% under measured ones, and DD-PBE0's and HISS's are 8 to 9% over.", "cell": {"atoms": "In50 Mg10 O85", "side_Å": 12.37, "film's_density_g/cm³": 6.47}, "site": "cell 2, site 110, an O that was chosen at random, apart from its cell's others", "cell's_gap_eV": {"r²SCAN": 1.14, "HSE06": 2.05, "DD-PBE0": 2.78, "HISS": 2.94, "HSE06, relaxed": 2.12}, "calculated_static_permittivity_in_the_correction": 14.6, "charges": [{"charge": "+1", "starting_structures": "50, of which 7 went to another place or bonding", "hydrogen_is": "a hydroxyl", "hydrogen": [{"nearest_O_Å": 0.975, "next_O_Å": 1.84, "between_those_O_Å": 2.73, "nearest_O's_metals": "Mg at 2.10 Å (6 O), Mg at 2.11 Å (5 O), In at 2.21 Å (6 O)", "Bader_charge_e": 0.59}], "from_the_chosen_site_Å": 3.36, "film's_change": {"furthest_move": "Mg by 1.22 Å", "move_over_0.5_Å": "1 Mg, 1 O and 1 In", "bonds_broken": "3 In–O and 2 Mg–O", "bonds_made": "2 In–O and 1 Mg–O"}, "atoms_within_3.5_Å_xyz": "H 0.00 0.00 0.00; O 0.24 -0.91 0.24; O 0.09 1.42 -1.17; Mg 2.29 -1.14 -0.17; In -1.31 0.32 -2.24; O 0.07 1.08 2.45; In 0.50 -1.08 2.43; Mg 1.49 1.90 1.24; Mg -0.53 -2.54 -0.85; O 2.73 0.93 0.13; O -2.92 -0.05 -1.03; O 2.17 -0.53 -2.19; Mg -2.93 -0.76 0.99; In 2.13 1.54 -1.83; O -0.71 -1.67 -2.70; O -1.66 -1.32 2.57; O -2.30 -2.44 0.10; O 2.27 -2.03 1.67; O 1.62 -2.94 -0.90", "H's_wavenumbers_cm⁻¹": [3498, 1037, 696], "formation_energy_eV": {"r²SCAN": -1.5, "HSE06": -1.42, "DD-PBE0": -1.1, "HISS": -1.08, "HSE06, relaxed": -1.38}, "of_which_the_images'_correction_in_r²SCAN_eV": 0.1, "to_add_for_a_free_energy_eV": {"for its H, against 0.05 bar of H₂": {"100 °C": 0.44}}}, {"charge": "0", "searched_without": "any start from the hydroxyl beside trapped electrons, which with one electron may be a form too, and the lowest", "starting_structures": "2, of which 2 gave electrons to the conduction band", "no_form": "r²SCAN found none here, and the hybrids weren't tried."}, {"charge": "−1", "searched_as": "H⁻ on metal", "starting_structures": "45, of which 17 gave electrons to the conduction band and 1 went to another place or bonding", "hydrogen_is": "H on metal", "hydrogen": [{"nearest_O_Å": 2.396, "its_metals": "In at 1.77 Å (4 O), Mg at 2.36 Å (5 O)", "Bader_charge_e": -0.45}], "from_the_chosen_site_Å": 2.94, "film's_change": {"furthest_move": "O by 1.03 Å", "move_over_0.5_Å": "2 O and 1 In", "bonds_broken": "3 In–O", "bonds_made": "3 In–O"}, "atoms_within_3.5_Å_xyz": "H 0.00 0.00 0.00; In -0.95 -0.36 1.45; Mg 2.34 0.25 0.20; O 1.73 -1.51 -0.68; O -0.14 2.61 0.39; In -1.63 1.86 -0.93; In 1.08 -0.41 -2.41; O -0.71 0.79 -2.54; O -2.67 0.53 0.44; O 2.07 1.23 -1.48; O 0.06 -2.21 1.83; O 0.05 0.74 2.89; O -1.65 -2.45 -0.89; In 0.50 -3.15 -0.16; Mg 1.59 3.00 -0.64; O 2.68 -0.55 2.12", "H's_wavenumbers_cm⁻¹": [1672, 752, 535], "highest_filled_Kohn–Sham_level_with_over_8%_on_H,_where_near_or_over_the_valence_edge_eV": {"r²SCAN": -0.95, "HSE06": -1.79, "DD-PBE0": -2.51, "HISS": -2.62, "HSE06, relaxed": -1.81}, "formation_energy_eV": {"r²SCAN": 1.48, "HSE06": 1.43, "DD-PBE0": 1.1, "HISS": 1.09, "HSE06, relaxed": 1.38}, "of_which_the_images'_correction_in_r²SCAN_eV": 0.09, "to_add_for_a_free_energy_eV": {"for its H, against 0.05 bar of H₂": {"100 °C": 0.3}}}, {"charge": "−1", "searched_as": "a hydroxyl beside two trapped electrons", "starting_structures": "83, of which 12 went to another place or bonding, 56 gave electrons to the conduction band and 9 trapped their charge elsewhere in the film. The structure given was relaxed from a minimum of another search in this cell", "hydrogen_is": "a hydroxyl", "hydrogen": [{"nearest_O_Å": 1.001, "next_O_Å": 1.69, "between_those_O_Å": 2.63, "nearest_O's_metals": "Mg at 2.11 Å (5 O), Mg at 2.20 Å (5 O), In at 2.30 Å (6 O), Mg at 2.48 Å (5 O)", "Bader_charge_e": 0.57}], "trapped_electrons": {"of_the_highest_filled_level": "In with 3 O has 18% (and gains 0.67 e), In with 4 O has 13% (and gains 0.45 e)", "closest_of_those_metals": "In–In at 2.91 Å, against 3.16 in the perfect film"}, "from_the_chosen_site_Å": 2.78, "film's_change": {"furthest_move": "O by 2.31 Å", "move_over_0.5_Å": "2 O and 2 In", "bonds_broken": "6 In–O", "bonds_made": "4 In–O"}, "atoms_within_3.5_Å_xyz": "H 0.00 0.00 0.00; O 1.00 -0.04 -0.03; O -1.55 0.21 -0.62; Mg 0.06 0.84 -1.82; Mg 0.97 -1.97 -0.89; O 0.19 1.00 2.21; In 1.03 -0.95 2.08; In -2.03 0.52 1.49; O -1.07 -1.60 1.86; O 0.67 -0.94 -2.53; Mg 1.53 2.01 1.27; O -0.11 2.92 -1.46; O 1.31 -2.82 1.05", "H's_wavenumbers_cm⁻¹": [2993, 1234, 909], "trapped_electrons'_Kohn–Sham_level_eV": {"r²SCAN": -0.44, "HSE06": -0.99, "DD-PBE0": -1.67, "HISS": -1.55, "HSE06, relaxed": -1.03}, "formation_energy_eV": {"r²SCAN": 1.94, "HSE06": 1.8, "DD-PBE0": 1.48, "HISS": 1.63, "HSE06, relaxed": 1.75}, "of_which_the_images'_correction_in_r²SCAN_eV": 0.11, "to_add_for_a_free_energy_eV": {"for its H, against 0.05 bar of H₂": {"100 °C": 0.44}}, "relaxed_at_+1,_in_r²SCAN_at_the_lower_cutoff": {"over_the_form_given_at_+1_eV": 1.24, "film's_furthest_atom_from_its_first_place_Å": 0.85}}], "level_(+1/−1)_from_the_conduction_edge_eV": {"r²SCAN": 1.49, "HSE06": 1.42, "DD-PBE0": 1.1, "HISS": 1.08, "HSE06, relaxed": 1.38}, "that_level_with_each_form_at_−1_eV": {"searched as H⁻ on metal": {"r²SCAN": 1.49, "HSE06": 1.42, "DD-PBE0": 1.1, "HISS": 1.08, "HSE06, relaxed": 1.38}, "searched as a hydroxyl beside two trapped electrons": {"r²SCAN": 1.72, "HSE06": 1.61, "DD-PBE0": 1.29, "HISS": 1.35, "HSE06, relaxed": 1.57}}, "stable_charge_at_the_conduction_edge,_before_any_hop": {"r²SCAN": "+1", "HSE06": "+1", "DD-PBE0": "+1", "HISS": "+1", "HSE06, relaxed": "+1"}, "those_methods_agree_on_it": true, "notes": ["At charge +1, the film doesn't go back once the defect is undone, but in r²SCAN stays 0.08 eV over where it began.", "In the first form at −1, the film doesn't go back once the defect is undone, but in r²SCAN stays 0.40 eV over where it began.", "In the second form at −1, a start whose charge was trapped further off, and so doesn't count as this defect's, lay 0.2 eV lower in the search.", "In the second form at −1, the film doesn't go back once the defect is undone, but in r²SCAN stays 0.40 eV over where it began."], "note_on_the_runs": "A run of rough relaxations has up to four, with the time of all and the steps of the longest.", "run_times": ["rough r²SCAN relaxations of a search, in our DFT code, 56 runs (145 to 146 atoms): 61 to 2,450 s each on 4 vCPUs (AMD EPYC, Intel Xeon).", "relaxations with a learned potential, and not DFT, 2 runs (146 atoms): 8 s each on one shared H100.", "r²SCAN relaxation and single point, in our DFT code, 7 runs (145 to 146 atoms): 124 to 469 s each on 8 vCPUs (AMD EPYC, Intel Xeon).", "single points in HSE06, DD-PBE0, HISS, with the search for lower states, in our DFT code, 3 runs (145 to 146 atoms): 34 to 40 s each on one H100.", "HSE06 relaxation and single point, in our DFT code, 3 runs (145 to 146 atoms): 22 to 26 s each on one H100.", "r²SCAN force constants by finite differences, in our DFT code, 3 runs (146 atoms): 253 to 858 s each on 8 vCPUs (AMD EPYC, Intel Xeon).", "single points in HSE06, DD-PBE0, HISS, with the search for lower states, in our DFT code (146 atoms): 843 s on 16 vCPUs (AMD EPYC).", "HSE06 relaxation and single point, in our DFT code (146 atoms): 449 s on 16 vCPUs (AMD EPYC).", "the molecule H₂ in each method, in our DFT code (2 atoms): 42 s on one H200.", "single points in r²SCAN, HSE06, DD-PBE0, HISS, with the search for lower states, in our DFT code (145 atoms): 117 s on one H100.", "single points in HSE06, with the search for lower states, in our DFT code (145 atoms): 35 s on one H100."]}